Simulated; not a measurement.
{"formula": "Mg2GaVN4", "space_group": "Pmn2_1", "property": "Bader charges", "method": {"name": "r²SCAN, with Bader's analysis of the density", "program": "our DFT code", "known_error": "In our tests on over 100 crystals, our DFT code's and VASP's mean charges of an element differed by 0.01 e in the median, and by about 0.3 e at most, in perchlorates, where our DFT code's match a calculation with all the electrons."}, "notes": ["Sites are numbered by element in the order of the structure's list, and are given only where an element's atoms differ by 0.05 e or more.", "A Bader charge is not an oxidation state: in a salt it's usually smaller, and in an alloy it also counts how the atoms share the space.", "Our own script averages the atoms' charges, and gives any maximum of the density on a bond between two like atoms of a non-metal or metalloid to those atoms.", "The remaining notes are on the crystal's structure and ground state.", "The gap in r²SCAN is typically 20 to 30% too narrow, by our tests."], "structure": {"cell": {"a": 6.43, "b": 5.715, "c": 5.151}, "sites": [["Mg", "4b", 0.2495, 0.1711, 0], ["Ga", "2a", 0, 0.3408, 0.4946], ["V", "2a", 0, 0.6642, 0.9921], ["N", "2a", 0, 0.3711, 0.1166], ["N", "2a", 0, 0.6503, 0.6464], ["N", "4b", 0.2395, 0.8167, 0.0913]], "relaxed_in": "r²SCAN", "starting_structure": "a calculated one from the Alexandria database"}, "values": {"mean_charges_e": {"Mg": 1.7, "Ga": 1.65, "V": 2.0, "N": -1.76}, "charges_of_unlike_sites_e": {"N1": -1.74, "N2": -1.73, "N3": -1.79}, "mean_basin_volumes_Å3": {"Mg": 5.2, "Ga": 9.6, "V": 7.8, "N": 16.7}}, "ground_state": {"method": "r²SCAN", "program": "our DFT code", "energy_above_hull_meV_per_atom": 31, "magnetic_order": "none"}, "run_times": {"this_property": ["Our DFT code, r²SCAN single point with Bader charges (16 atoms, 200 k-points): 31 s on 4 vCPUs (AMD EPYC)."]}}